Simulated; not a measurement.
{"formula": "NdPmBr3", "space_group": "C2/m", "property": "band gap", "method": {"name": "HSE06, without phonons or spin–orbit coupling", "program": "our DFT code", "known_error": "In our tests on six semiconductors with 4f electrons in the core, HSE06's gap was narrower than the measured one, mostly an edge of absorption, by 0.35 eV on average and by up to 0.6."}, "notes": ["HSE06's band edges were sought on its k-mesh, at points where the ground state's bands lie at or near their edges, and where its own levels pointed to a narrower gap. So a place that symmetry doesn't fix is usually taken from those bands, and is only rough.", "Real 4f levels can lie within the gap, and absorb light below it.", "Coordinates of k are in the reciprocal axes of the conventional cell.", "The remaining notes are on the crystal's structure and ground state.", "Nd and Pm are calculated as trivalent, with their 4f electrons held in the core, so those moments and levels are left out. Their PAW files are pslibrary's, regenerated with an added f projector that was set by agreement with VASP."], "caution": "The crystal's structure or ground state is in some doubt; see the notes after the results.", "structure": {"cell": {"a": 16.217, "b": 4.063, "c": 10.867, "beta": 117.89}, "sites": [["Nd", "4i", 0.1377, 0, 0.2918], ["Pm", "4i", 0.4129, 0, 0.0514], ["Br", "4i", 0.05, 0, 0.7302], ["Br", "4i", 0.2314, 0, 0.1185], ["Br", "4i", 0.3454, 0, 0.4875]], "relaxed_in": "r²SCAN+rVV10", "starting_structure": "a calculated one from the Alexandria database"}, "values": {"band_gap_eV": 0.95, "gap_type": "indirect", "valence_top_at": "near k = (0.03, 0.38, 0.47)", "conduction_bottom_at": "zone-boundary point k = (0, 0, 0.5)", "least_direct_gap_eV": 1.11, "least_direct_gap_at": "zone-boundary point k = (1, 0, −0.5)"}, "ground_state": {"method": "r²SCAN+rVV10", "program": "our DFT code", "energy_above_hull_meV_per_atom": 0, "band_gap_eV": 0.59, "magnetic_order_without_4f_moments": "none"}, "notes_on_the_results": {"notes": ["The remaining notes are on the crystal's structure and ground state.", "The crystal's strongest bonds, judged by their lengths, formed layers before its relaxation, and now form a three-dimensional network.", "Nd is really divalent in salts such as its diiodide, but is held trivalent here. This crystal's salt-forming anions can't take three electrons from each Nd, so it may really hold Nd²⁺, with another gap, volume and energy, or lie above a mixture that does. Going by its neighbours Nd and Sm, Pm is probably divalent in salts such as its diiodide, but is held trivalent here. This crystal's salt-forming anions can't take three electrons from each Pm, so it may really hold Pm²⁺, with another gap, volume and energy, or lie above a mixture that does."]}, "run_times": {"this_property": ["Our DFT code, HSE06 single point with band energies (10 atoms, 54 k-points, bands at 9 k-points): 7.3 min on 16 vCPUs (Intel Xeon)."]}}